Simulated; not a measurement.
{"formula": "BeSiAsP", "space_group": "Cc", "property": "point defect", "of": {"defect": "Al on Be's site"}, "method": {"name": "HSE06 supercell at one k-point, with the atoms held where r²SCAN left them after a search in PBEsol, and corrected for its size", "program": "VASP 6.6.1, with our DFT code for the band gap and the permittivities, and pydefect 0.10.1 for the correction", "known_error": "Twenty donors' levels were 0.13 eV from measured ones on average, but the eight deeper than 0.1 eV were 0.3 off and the worst 1.2."}, "notes": ["Charges from +1 to −1 were calculated, in a supercell of 48 atoms whose images lie 9.8 Å apart. There, at one mean-value k-point, away from Γ, VASP relaxed eight defect structures with PBEsol, and then, with r²SCAN, the best at each charge that the defect held. A relaxation stops, often at its first step in the second functional, once it is predicted to gain under 4 meV more in the first or 8 meV in the second, and that gain is counted. One that runs out of steps may have up to 50 meV left. The size correction (after Kumagai and Oba) uses a static permittivity of 10.1 to 10.5 by axis.", "Only the nearest neighbours are listed, so longer bonds may be left out.", "A shallow level's depth isn't the hybrid's own, since the model takes its mass and permittivity from the study in r²SCAN.", "The remaining notes are on the crystal's structure and ground state.", "The gap in r²SCAN is typically 20 to 30% too narrow, by our tests."], "caution": "Some of these results are doubtful; see the notes after them.", "structure": {"cell": {"a": 7.39, "b": 7.39, "c": 6.372, "beta": 125.22}, "sites": [["Be", "4a", 0, 0.133, 0], ["Si", "4a", 0.0134, 0.3807, 0.4999], ["As", "4a", 0.1241, 0.1164, 0.7501], ["P", "4a", 0.1392, 0.3685, 0.2499]], "relaxed_in": "r²SCAN", "starting_structure": "a calculated one from the Open Quantum Materials Database"}, "values": {"host_band_gap_eV": 1.71, "stable_charges": [1, 0], "transition_levels": [{"charges": "+1/0", "above_valence_band_eV": 1.67, "below_conduction_band_eV": 0.04, "kind": "shallow donor"}]}, "ground_state": {"method": "r²SCAN", "program": "our DFT code", "energy_above_hull_meV_per_atom": 4, "magnetic_order": "none"}, "notes_on_the_results": {"notes": ["VASP then ran HSE06 on two of the defect's structures and on the perfect cell, with the atoms held. Those are the states that were stable in r²SCAN or might become so, and the hybrid hasn't tested any other charge. The valence-band top is the perfect cell's highest level, moved by r²SCAN's step from its k-point to the true top, and the gap of 1.7 eV is HSE06's by our DFT code.", "As the Fermi level rises through the gap, the defect's charge goes from +1 to 0. (+1/0) is shallow: no deeper state of its electron was found, and a hydrogen-like model with a calculated band mass of 0.33 free-electron masses binds it by roughly 0.043 eV. No negative state was found to be stable in the gap.", "Counting from the valence-band top, the study from r²SCAN's energies, in the same gap, has (+1/0) shallow, about 0.043 eV from the conduction-band bottom by a hydrogen-like model.", "At a charge of +1, it has 2 P at 2.33 Å and 2 As at 2.39 Å, where Be had 2 P at 2.18 Å and 2 As at 2.25 Å.", "In HSE06 some of the charge is in a band at a charge of 0, so that state is left out.", "At a charge of −1 the extra electrons spread widely from each of the search's usual starting structures that settled in PBEsol, whose conduction band lies too low. So four distorted starting structures were relaxed again at a k-point where that band lies 0.14 eV higher. None gave a settled structure with those electrons localised in the gap. A DX centre isn't ruled out.", "These further numbers aren't settled. A state at a charge of 0 isn't counted, since some of the charge is in a band. If it is counted, then by HSE06's own states, at +1 and 0, (+1/0) lies 0.17 eV inside the conduction band. The energy of so spread an electron depends on the cell. At its one k-point, the perfect crystal's lowest empty level lies 0.62 eV above the conduction-band bottom, and the electron gains up to 0.15 eV by exchange with itself."]}, "run_times": {"this_property": ["Our DFT code, r²SCAN single point (8 atoms, 75 k-points): 9 s on 4 vCPUs (AMD EPYC).", "Our DFT code, HSE06 single point with band energies, 2 runs (8 atoms, 5×5×5 k-mesh): 47 s (bands at 1 k-point) and 58 s (bands at 2 k-points) on 16 vCPUs (AMD EPYC).", "Our DFT code, r²SCAN single point with band energies (8 atoms, 128 k-points, bands at 4 k-points): 12 s on 4 vCPUs (AMD EPYC).", "Our DFT code, r²SCAN DFPT Γ-point phonons, permittivity and Born charges with their ground state (8 atoms, 147 k-points, 686-point k-mesh for the density and further k-points of its own for the field's response): 75 s on 16 vCPUs (AMD EPYC).", "pydefect, finite-size charge corrections, 8 runs: 2 to 3 s each on 4 vCPUs, summing to 17 s.", "Its runs, timed or not, include those on the perfect crystal, and the semilocal search for the defect's structures."]}}